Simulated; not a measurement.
{"material": "amorphous SiO₂/largely crystalline HfO₂ with an oxide layer of Rb, at 10.9×10¹⁴ cations/cm²", "family": "thinner and thicker dipole layers between amorphous silica and largely crystalline hafnia", "design": {"dopant": "Rb", "codopant": null, "share": 50, "cations": 12}, "added_cations_1e14_per_cm2": {"Rb": 10.88}, "method": "Learned potentials made this structure. NEP89 quenched the two films, and PET-MAD relaxed them, and then, with every mass set to 25 u, melted the middle of the stack at 5000 K, held it at 3200 K for 4.5 ps, cooled it to 1400 K in 9 ps and then to 100 K, and relaxed it. r²SCAN at 500 eV (PAW, Γ point, dipole correction) then relaxed it for up to 12 steps, towards 0.12 eV/Å. Atoms tagged 0 stayed where the potentials put them, and those tagged 2 moved as one body. The undoped stacks' and crystalline oxides' values were calculated beforehand in the DFT code, with the same PAW files. A threshold shift is the vacuum step of a blank, which is the same stack with a layer of HfO₂, less this stack's. The blank's layer has as many cations as this one. What HSE06 adds to the blank is taken from a blank with eight. No cell was tested for whether bonds still join the silica to the hafnia.", "check_against_measurements": "At this dose the method failed its check. With La, Al and Y, mean shifts from the blank were 0.37 V off, where predicting no shift gives 0.29, though the three came out in the measured order. From the stack with no layer, which wasn't the check's zero, they were 0.20 V off. The measured values were interpolated or scaled from other doses, and the other elements and quantities are unchecked at this one. No measured shift was compared for Rb.", "limits": "There is no silicon channel, gate metal or fixed charge, and the layer was put at the interface by hand. The potentials have no explicit long-range electrostatics. PET-MAD's energies favour large dipoles more than r²SCAN's do, so it probably exaggerates differences between layers. The slab's free faces can set its gap. The melt's height is fixed by an assumed volume for each oxide, which the added thickness mostly repeats.", "note": "This is one small glass. Its step scatters from glass to glass by 0.6 to 1.2 V, depending on the layer, so only the mean of many is a prediction. A state's shares are as the DFT code divides it among the atoms, and another division would give other shares.", "zero_of_the_shifts": "The blank only adds HfO₂ to HfO₂, which should shift nothing, yet its vacuum step lies 0.41 ± 0.05 V from that of the stack with no layer, for an unknown cause. So the zero of these shifts is unsure by about that much, and those from the blank were mostly more negative than the measured ones.", "threshold_shift_of_all_cells_V": {"mean": -2.973, "standard_error": 0.124, "cells": 98, "mean_from_the_stack_with_no_layer": -2.576}, "r2SCAN": {"vacuum_step_hafnia_less_silica_eV": 4.142, "slab_gap_eV": 0.201, "highest_filled_state_shares": {"O": 0.95, "Si": 0.0, "Hf": 0.04, "Rb": 0.01}, "lowest_empty_state_shares": {"O": 0.66, "Si": 0.3, "Hf": 0.0, "Rb": 0.04}, "threshold_shift_V": -5.92, "largest_force_left_eV_per_angstrom": 0.359, "dopants": {"Rb": {"effective_coordination_number": 4.26, "oxygen_bond_angstrom": 2.802, "share_of_its_oxygens_on_Si": 0.61, "share_of_its_oxygens_on_Hf": 0.55}}, "Si_O_Si_bridges": 42, "oxygens_on_one_Si": 12, "O_O_bonds": 0}, "structure_from_the_learned_potentials": {"cell_angstrom": [10.5, 10.5, 31.0], "elements": "O O O Si O O Si Si O O O O O O Si O O Si Si O O O Si O O Si Si Si Si O O O Si Si O O O O O O O O O Si O Si O O O O O O Si Si Si O Si O Si O Si O O Si O Si Si O O O O O O O Hf O O O Hf O O O Hf O O O O Hf Hf Hf O Hf Hf Hf O Hf Hf O Hf O Hf Hf O O O Hf Hf O O O O O Hf O O O Hf O O O Hf Hf O Hf O Hf Hf O O O O O O O O O Hf O O O O O O O Rb O O O Rb Rb O Rb Rb Rb O Rb Rb Rb Rb Rb Rb O", "tags": "001010111011001110000110000011110101011110001100110011000111111100001100212122211211121222112121112111212212211112122212222121111112221122221212111111111111111111", "positions_angstrom": [[1.993, 1.491, 8.957], [4.124, 2.274, 7.56], [1.796, 5.04, 14.547], [9.264, 4.665, 6.036], [8.322, 0.078, 10.44], [5.684, 2.677, 5.529], [4.926, 10.293, 9.595], [4.653, 2.457, 10.843], [6.287, 1.327, 14.193], [8.797, 4.752, 7.59], [7.552, 9.899, 12.625], [0.637, 5.752, 9.849], [2.145, 7.383, 8.02], [10.11, 0.345, 8.712], [6.258, 4.973, 10.899], [1.433, 9.941, 15.482], [3.556, 3.291, 9.922], [0.971, 0.713, 7.95], [4.201, 2.12, 5.954], [4.209, 0.537, 5.592], [8.827, 8.846, 6.045], [3.821, 1.644, 12.001], [8.571, 0.814, 9.033], [0.707, 1.694, 6.667], [6.186, 9.282, 6.025], [2.077, 8.446, 6.788], [9.853, 7.606, 6.355], [4.667, 9.713, 6.413], [3.759, 10.48, 12.138], [9.809, 6.587, 12.262], [7.723, 5.2, 11.625], [6.754, 4.662, 9.312], [0.854, 7.152, 8.985], [8.126, 6.689, 12.17], [7.365, 2.613, 7.659], [5.7, 3.504, 11.45], [4.688, 10.034, 8.002], [3.629, 10.002, 10.555], [3.863, 8.782, 15.063], [0.82, 8.022, 10.405], [2.512, 10.045, 13.046], [10.065, 7.369, 7.982], [2.804, 2.816, 5.381], [7.881, 3.848, 8.577], [5.372, 1.337, 9.893], [6.392, 10.351, 13.73], [1.689, 9.894, 7.392], [1.978, 3.761, 7.658], [7.328, 6.95, 13.53], [5.288, 6.164, 10.922], [3.549, 8.567, 6.112], [7.71, 10.076, 8.049], [2.4, 6.25, 13.729], [0.629, 6.598, 11.302], [2.926, 2.761, 8.527], [8.186, 3.61, 5.363], [1.425, 3.113, 6.273], [6.068, 9.311, 10.176], [7.297, 3.278, 18.2], [6.53, 9.258, 14.917], [7.409, 9.397, 11.089], [8.016, 7.895, 11.048], [5.087, 9.866, 12.779], [2.381, 9.149, 14.522], [9.304, 6.249, 5.619], [7.235, 2.443, 6.037], [7.643, 9.903, 6.438], [7.726, 0.898, 5.747], [8.678, 2.492, 9.443], [1.898, 6.086, 12.114], [0.268, 4.088, 5.702], [0.856, 7.983, 5.804], [8.315, 4.94, 25.585], [9.516, 8.45, 22.048], [1.771, 3.187, 25.209], [9.355, 9.853, 19.852], [8.313, 1.44, 25.58], [0.3, 10.188, 23.823], [9.686, 8.437, 24.11], [4.245, 1.39, 21.959], [8.028, 3.316, 16.79], [0.298, 3.189, 23.822], [6.807, 6.714, 17.852], [1.558, 9.867, 19.749], [9.459, 4.922, 21.957], [3.023, 10.195, 23.626], [4.205, 8.476, 21.867], [1.772, 10.188, 25.211], [1.772, 6.686, 25.205], [7.023, 6.687, 25.213], [3.986, 3.23, 19.847], [5.255, 1.491, 20.135], [4.438, 8.44, 24.107], [2.727, 10.19, 21.365], [3.066, 8.44, 25.577], [8.283, 10.107, 21.466], [5.53, 4.913, 20.478], [6.991, 5.074, 21.801], [7.019, 3.187, 25.209], [8.42, 3.292, 19.436], [8.237, 3.358, 21.514], [2.811, 3.183, 21.544], [0.623, 1.439, 25.637], [1.682, 7.718, 14.063], [3.066, 4.937, 25.575], [9.686, 1.438, 24.11], [0.291, 8.401, 20.35], [5.875, 8.441, 25.637], [5.548, 3.187, 23.819], [4.281, 6.571, 19.962], [9.072, 1.495, 21.899], [5.607, 6.457, 16.166], [5.561, 8.529, 20.31], [3.024, 6.689, 23.621], [1.776, 4.815, 21.205], [5.55, 6.689, 23.823], [4.433, 1.437, 24.109], [0.625, 4.94, 25.635], [8.472, 6.934, 17.015], [8.274, 10.188, 23.626], [7.021, 10.188, 25.209], [9.684, 4.938, 24.11], [8.316, 8.438, 25.583], [5.452, 7.521, 14.592], [0.625, 8.435, 25.636], [2.738, 6.631, 21.326], [8.216, 6.713, 21.47], [6.336, 2.905, 21.017], [1.747, 1.536, 21.36], [1.673, 8.39, 21.859], [6.234, 2.015, 18.347], [8.272, 6.688, 23.627], [0.3, 6.687, 23.815], [5.874, 4.938, 25.634], [6.64, 0.004, 20.374], [4.17, 10.212, 19.831], [4.437, 4.938, 24.105], [5.872, 1.437, 25.636], [3.019, 3.183, 23.622], [3.065, 1.439, 25.585], [4.21, 4.91, 22.017], [8.27, 3.191, 23.625], [5.944, 8.48, 18.256], [5.552, 10.189, 23.817], [6.299, 3.897, 14.552], [6.308, 4.638, 18.42], [4.011, 6.392, 13.733], [9.378, 6.982, 19.924], [9.457, 8.492, 15.148], [5.121, 6.947, 8.469], [7.02, 8.419, 21.698], [10.499, 10.097, 12.057], [4.71, 0.587, 16.518], [9.585, 4.974, 15.433], [6.729, 6.665, 19.945], [2.907, 8.559, 17.84], [0.232, 1.517, 19.149], [1.491, 3.364, 12.223], [7.883, 10.326, 17.675], [0.079, 4.987, 19.018], [3.473, 4.983, 17.563], [1.637, 7.028, 19.651]]}, "structure_after_r2SCAN": {"cell_angstrom": [10.5, 10.5, 31.0], "elements": "O O O Si O O Si Si O O O O O O Si O O Si Si O O O Si O O Si Si Si Si O O O Si Si O O O O O O O O O Si O Si O O O O O O Si Si Si O Si O Si O Si O O Si O Si Si O O O O O O O Hf O O O Hf O O O Hf O O O O Hf Hf Hf O Hf Hf Hf O Hf Hf O Hf O Hf Hf O O O Hf Hf O O O O O Hf O O O Hf O O O Hf Hf O Hf O Hf Hf O O O O O O O O O Hf O O O O O O O Rb O O O Rb Rb O Rb Rb Rb O Rb Rb Rb Rb Rb Rb O", "tags": "001010111011001110000110000011110101011110001100110011000111111100001100212122211211121222112121112111212212211112122212222121111112221122221212111111111111111111", "positions_angstrom": [[1.993, 1.491, 8.957], [4.124, 2.274, 7.56], [2.042, 5.144, 14.699], [9.264, 4.665, 6.036], [8.315, 0.144, 10.435], [5.684, 2.677, 5.529], [4.938, 10.335, 9.595], [4.615, 2.505, 10.851], [6.047, 1.537, 14.146], [8.797, 4.752, 7.59], [7.511, 10.169, 12.632], [0.682, 5.762, 9.853], [2.145, 7.383, 8.02], [10.11, 0.345, 8.712], [6.193, 5.021, 10.896], [1.42, 10.298, 15.267], [3.574, 3.328, 9.877], [0.971, 0.713, 7.95], [4.201, 2.12, 5.954], [4.209, 0.537, 5.592], [8.827, 8.846, 6.045], [3.785, 1.645, 11.966], [8.58, 0.83, 9.032], [0.707, 1.694, 6.667], [6.186, 9.282, 6.025], [2.077, 8.446, 6.788], [9.853, 7.606, 6.355], [4.667, 9.713, 6.413], [3.751, 10.483, 12.084], [9.788, 6.601, 12.227], [7.6, 5.35, 11.659], [6.791, 4.683, 9.326], [0.854, 7.152, 8.985], [8.119, 6.784, 12.241], [7.365, 2.613, 7.659], [5.682, 3.54, 11.439], [4.688, 10.034, 8.002], [3.629, 10.007, 10.5], [3.862, 9.019, 15.123], [0.804, 8.032, 10.39], [2.514, 9.992, 12.949], [10.065, 7.369, 7.982], [2.804, 2.816, 5.381], [7.881, 3.848, 8.577], [5.352, 1.385, 9.881], [6.301, 10.556, 13.726], [1.689, 9.894, 7.392], [1.978, 3.761, 7.658], [7.359, 7.096, 13.605], [5.145, 6.138, 10.775], [3.549, 8.567, 6.112], [7.71, 10.076, 8.049], [2.485, 6.368, 13.802], [0.65, 6.596, 11.328], [2.926, 2.761, 8.527], [8.186, 3.61, 5.363], [1.425, 3.113, 6.273], [6.098, 9.38, 10.173], [7.685, 3.688, 18.287], [6.537, 9.495, 14.915], [7.391, 9.518, 11.157], [8.005, 8.029, 11.163], [5.092, 9.915, 12.733], [2.384, 9.278, 14.535], [9.304, 6.249, 5.619], [7.235, 2.443, 6.037], [7.643, 9.903, 6.438], [7.726, 0.898, 5.747], [8.698, 2.507, 9.398], [1.899, 6.207, 12.212], [0.268, 4.088, 5.702], [0.856, 7.983, 5.804], [8.74, 5.394, 25.689], [9.922, 8.892, 22.141], [2.196, 3.641, 25.313], [9.776, 10.316, 19.989], [8.738, 1.894, 25.684], [0.724, 10.642, 23.927], [10.11, 8.891, 24.214], [4.673, 1.833, 22.047], [8.412, 3.676, 16.854], [0.722, 3.643, 23.925], [7.019, 7.141, 17.944], [1.979, 10.309, 19.841], [9.868, 5.37, 22.012], [3.447, 10.649, 23.729], [4.62, 8.923, 21.941], [2.196, 10.642, 25.315], [2.196, 7.14, 25.308], [7.447, 7.142, 25.316], [4.389, 3.658, 19.944], [5.658, 1.934, 20.25], [4.862, 8.894, 24.211], [3.137, 10.639, 21.479], [3.49, 8.894, 25.681], [8.687, 10.553, 21.599], [5.947, 5.345, 20.592], [7.397, 5.538, 21.896], [7.443, 3.641, 25.313], [8.8, 3.736, 19.507], [8.637, 3.808, 21.644], [3.232, 3.619, 21.676], [1.048, 1.893, 25.741], [1.706, 7.798, 14.242], [3.491, 5.391, 25.679], [10.11, 1.892, 24.213], [0.706, 8.851, 20.468], [6.299, 8.896, 25.741], [5.972, 3.641, 23.923], [4.686, 7.002, 20.042], [9.473, 1.949, 21.976], [5.664, 6.787, 16.309], [5.965, 8.991, 20.429], [3.449, 7.144, 23.725], [2.21, 5.252, 21.329], [5.975, 7.144, 23.926], [4.858, 1.891, 24.213], [1.049, 5.395, 25.739], [8.604, 7.452, 16.989], [8.698, 10.642, 23.73], [7.446, 10.642, 25.313], [10.108, 5.392, 24.214], [8.741, 8.892, 25.687], [5.472, 7.741, 14.696], [1.05, 8.889, 25.74], [3.163, 7.074, 21.465], [8.64, 7.161, 21.564], [6.748, 3.364, 21.088], [2.166, 1.975, 21.494], [2.092, 8.845, 21.969], [6.634, 2.415, 18.411], [8.697, 7.142, 23.731], [0.725, 7.141, 23.919], [6.298, 5.392, 25.738], [7.056, 0.445, 20.465], [4.578, 10.666, 19.907], [4.861, 5.392, 24.209], [6.296, 1.891, 25.74], [3.444, 3.638, 23.726], [3.489, 1.894, 25.689], [4.637, 5.369, 22.106], [8.694, 3.646, 23.729], [6.221, 8.93, 18.306], [5.977, 10.643, 23.92], [6.576, 4.1, 14.916], [6.681, 5.042, 18.462], [4.079, 6.631, 13.738], [9.782, 7.457, 19.992], [9.379, 8.919, 15.058], [5.186, 6.991, 8.446], [7.423, 8.855, 21.781], [10.568, 10.325, 11.93], [5.241, 0.646, 16.88], [9.965, 5.526, 15.766], [7.14, 7.112, 19.992], [3.272, 8.892, 18.019], [0.607, 1.986, 19.404], [2.316, 2.414, 14.614], [8.375, 10.678, 17.9], [0.483, 5.385, 19.302], [3.68, 5.41, 17.955], [2.045, 7.45, 19.778]]}, "run_times": ["melt and quench of 2 cells with the learned potential PET-MAD, 64 runs (162 atoms): 3,650 to 7,437 s each on 4 vCPUs (AMD EPYC).", "r²SCAN relaxation, 106 runs (162 atoms): 187 to 972 s each on 16 vCPUs (AMD EPYC, Intel Xeon).", "HSE06 single point, 4 runs (162 atoms): 448 to 1,031 s each on 16 vCPUs (AMD EPYC, Intel Xeon).", "r²SCAN relaxation (162 atoms): 435 s on 16 vCPUs (AMD EPYC)."]}